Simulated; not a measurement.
{"formula": "YIr12B6", "space_group": "R-3m", "property": "Mössbauer parameters", "of": {"nucleus": "193Ir"}, "method": {"name": "r²SCAN", "program": "dft", "known_error": "These runs use's own PAW data, which differ from the ground state's."}, "notes": ["Spin–orbit coupling is left out, which can move the gradients at and beside Ir. In our tests it moved some heavy elements' by next to nothing, and Bi's in Bi₂Se₃ by over half."], "values": {"sites": {"Ir1": {"isomer_shift_mm_per_s": -0.25, "quadrupole_splitting_mm_per_s": -2.6, "Vzz_1e21_V_per_m2": -15.7, "asymmetry": 0.67, "Vzz_axis": "at 40° to its shortest bond (to B)"}, "Ir2": {"isomer_shift_mm_per_s": -0.41, "quadrupole_splitting_mm_per_s": 1.86, "Vzz_1e21_V_per_m2": 12.1, "asymmetry": 0.09, "Vzz_axis": "at 88° to its shortest bond (to B)"}}, "mean_isomer_shift_mm_per_s": -0.33}, "structure": {"cell": {"a": 10.251, "c": 8.07}, "sites": [["Y", "3a", 0, 0, 0], ["Ir", "18g", 0.3644, 0, 0.5], ["Ir", "18h", 0.0868, 0.9132, 0.358], ["B", "18h", 0.1452, 0.8548, 0.6254]], "relaxed_in": "r²SCAN", "starting_structure": "a calculated one from the Alexandria database"}, "ground_state": {"method": "r²SCAN", "program": "dft", "energy_above_hull_meV_per_atom": 97, "magnetic_order": "none"}, "notes_on_the_results": {"notes": ["The parameters are for atoms at rest. Velocities are for the γ ray of 73 keV. The splitting has the sign of eQVzz, for the ground level's tabulated quadrupole moment Q of +751 mb (Stone, IAEA, INDC(NDS)-0833, 2021). A site's number counts its element's sites in the structure's order.", "By Löwdin's projections in the DFT code, Ir1's d orbitals hold 7.83 electrons, and dxy + dx²−y² − (dxz + dyz)/2 − dz² is +0.04, with z along the axis of Vzz; Ir2's d orbitals hold 7.85 electrons, and dxy + dx²−y² − (dxz + dyz)/2 − dz² is −0.04, with z along the axis of Vzz. These counts move charge from anions to cations, so they compare only between sites with like neighbours, and to about 0.03 electron. A positive imbalance makes Vzz more positive, but uneven p orbitals, which aren't counted, often outweigh it.", "The isomer shift is against Ir metal, from the density at the nucleus by a straight line that is fitted to the measured shifts of 7 sites. So few sites make the known error itself unsure, and five of them are complex ions, which we calculated in salts of our own choice."]}, "run_times": {"this_property": ["r²SCAN single point with electric field gradients (19 atoms, 800 k-points): 3.1 min on 4 vCPUs (Intel Xeon).", "r²SCAN single point with electric field gradients on a coarser k-mesh as a check (19 atoms, 448 k-points): 94 s on 4 vCPUs (Intel Xeon).", "r²SCAN single point (19 atoms, 448 k-points): 25 s on 16 vCPUs (Intel Xeon).", "Together these used 25 vCPU-minutes."]}}